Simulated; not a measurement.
{"material": "amorphous Ta₈₅La₁₅ oxide", "nominal_atomic_percent": {"La": 4.48, "O": 70.15, "Ta": 25.37}, "how_its_cells_were_made": "The learned potential PET-MAD-S 1.6 cooled 6 melts of about 100 atoms (starting temperature 4100 to 4400 K) at 91 to 98 K/ps, with its pressure corrected to DFT's, to 45% of their starting temperature, and then to 300 K in a few ps. VASP, in r²SCAN+rVV10 without spin, then relaxed each glass's atoms and volume at 0 K. Springs kept the hot anions from pairing. So fast a quench leaves more disorder than a real glass has, and the composition may really crystallise or unmix.", "cell": "Number 1 of 6. One cell's values scatter about the glass's.", "atoms_in_the_cell": {"La": 5, "O": 70, "Ta": 25}, "structure": {"method": "A learned potential's quench, last relaxed in r²SCAN+rVV10 by our DFT code.", "cubic_cell_side_angstrom": 11.077, "positions_angstrom": {"La": [[9.43, 4.18, 3.67], [8.97, 0.61, 1.88], [10.49, 8.3, 3.96], [6.34, 9.46, 10.27], [10.14, 9.04, 8.04]], "O": [[8.33, 1.53, 10.86], [7.8, 2.49, 3.06], [7.3, 5.28, 4.52], [0.64, 2.56, 10.19], [6.22, 4.39, 6.98], [7.76, 6.43, 7.98], [7.73, 5.86, 10.83], [9.34, 2.05, 5.62], [4.31, 10.31, 9.02], [3.98, 9.34, 4.49], [10.78, 9.87, 10.16], [0.36, 7.83, 6.19], [1.8, 0.5, 4.92], [10.8, 10.91, 6.73], [4.33, 7.33, 2.82], [4.16, 4.94, 0.76], [10.45, 5.35, 10.66], [10.09, 3.03, 1.68], [4.38, 0.93, 6.68], [0.42, 7.77, 0.37], [2.34, 0.04, 10.51], [6.29, 2.38, 5.47], [5.43, 7.45, 0.3], [10.17, 10.98, 4.01], [2.1, 2.16, 2.13], [5.79, 0.77, 10.43], [4.33, 5.89, 4.73], [10.41, 6.38, 8.04], [0.38, 2.84, 4.11], [0.23, 0.71, 1.03], [3.83, 4.42, 7.3], [1.63, 5.4, 5.52], [4.65, 0.53, 3.98], [1.69, 4.27, 0.74], [9.6, 6.32, 4.81], [8.38, 3.93, 9.01], [6.3, 5.63, 2.16], [1.31, 4.75, 8.28], [1.44, 8.04, 8.52], [6.65, 8.2, 3.64], [7.6, 9.65, 8.26], [4.96, 9.61, 1.67], [2.44, 6.67, 1.57], [1.67, 7.73, 3.98], [3.75, 2.24, 0.09], [6.35, 3.64, 10.96], [0.04, 5.71, 2.57], [10.58, 9.62, 1.79], [2.34, 9.39, 1.56], [3.24, 6.87, 7.39], [9.03, 4.48, 6.44], [8.11, 9.76, 0.65], [6.22, 10.0, 5.61], [6.88, 0.09, 3.13], [10.34, 2.29, 8.14], [2.59, 4.44, 3.23], [7.49, 1.67, 8.04], [3.59, 2.88, 5.28], [5.3, 5.69, 9.34], [2.66, 1.9, 8.51], [8.5, 8.21, 6.13], [2.86, 9.75, 6.9], [9.09, 7.76, 9.92], [6.24, 6.94, 6.02], [1.1, 2.62, 6.45], [5.27, 8.11, 8.03], [5.11, 2.4, 8.7], [4.99, 2.93, 2.67], [9.1, 7.37, 1.99], [3.29, 8.33, 10.3]], "Ta": [[9.52, 8.46, 0.62], [6.79, 8.8, 6.82], [2.77, 6.37, 3.6], [0.65, 5.95, 0.88], [4.89, 2.87, 6.83], [5.91, 5.54, 0.21], [6.17, 1.88, 3.7], [8.98, 5.77, 9.42], [1.09, 2.94, 8.39], [1.9, 3.6, 4.96], [3.68, 8.16, 1.08], [5.53, 9.79, 3.48], [0.99, 10.16, 0.39], [3.9, 1.01, 9.69], [5.08, 5.86, 7.55], [5.94, 6.44, 3.8], [7.0, 2.25, 9.89], [1.12, 6.56, 7.27], [8.2, 6.15, 6.06], [0.63, 2.58, 0.97], [8.8, 2.78, 7.32], [3.5, 3.37, 1.57], [3.32, 8.65, 8.36], [3.44, 10.94, 5.48], [10.95, 0.94, 5.3]]}}, "density": {"method": "The volume that VASP's r²SCAN+rVV10 gave after the learned potential's quench.", "known_error": "It was 4% from the measured density (root mean square) in 45 oxide glasses and dense films.", "g_per_cm3": 7.74}, "thermal_conductivity": {"method": "Calculated by the harmonic theory of Allen and Feldman, in r²SCAN+rVV10 without spin, by our plane-wave PAW DFT code. That relaxed the cell's atoms again at its volume, to 0.003 eV/Å, and found its force constants by perturbation theory, at 500 eV and Γ. They were interpolated to 4×4×4 wavevectors, with the long-ranged forces of the Born charges. A mode's diffusivity sums its couplings to the others by the heat flux, and we gave that sum's delta function a Gaussian's standard deviation of 1.1 meV, which is four spacings of the lower half of the modes. The modes have Bose–Einstein statistics, and the structure is frozen at every temperature. Anharmonicity, the long free paths of sound waves, any electrons' heat and a film's interfaces are left out.", "known_error": "It usually reads low, and it failed its check on films. For about 55 bulk oxide glasses at room temperature, it gave a median 0.8 of the measured value, and 0.65 to 1.1 for eight in ten. About a quarter of those were measured as diffusivities, which we multiplied by our own heat capacities. For 19 oxide and nitride films the median was 0.8 too, but that range was 0.5 to 1.6, and it predicted the changes between one laboratory's films no better than assuming none. In–Zn and In–Ga–Zn oxides read 0.45 to 0.75, and no oxide of Hf or Zr could be checked. Other temperatures are nearly unchecked, and the cold values can be much lower still, as Si₃N₄'s was at 100 K.", "at_300_k_w_per_m_k": 0.699, "along_x_y_and_z_at_300_k_w_per_m_k": [0.681, 0.692, 0.724], "by_temperature_w_per_m_k": {"100 K": 0.379, "150 K": 0.502, "200 K": 0.589, "250 K": 0.652, "300 K": 0.699, "400 K": 0.759, "500 K": 0.795, "600 K": 0.816}}, "dielectric_response": {"method": "Perturbation theory in r²SCAN+rVV10 by our DFT code, on a shifted 2×2×2 mesh, with the ions' part from the harmonic modes at Γ. One soft mode can dominate that part in a cell.", "known_error": "These weren't themselves checked against measurements. In 356 oxide cells both constants were a median 2% above those of a method in VASP, whose static constant erred by about 25% against measured oxides. That one was 1.6 to 1.8 times too high for five of nine films with much La or Zr, and only 0.4 to 0.6 of the four highest measured constants, those of Nb₂O₅, SrTa₂O₆, LaLuO₃ and a bismuth borate.", "electronic_dielectric_constant": 4.39, "static_dielectric_constant": 22.6, "mean_born_charges_e": {"La": 4.64, "O": -2.49, "Ta": 6.04}}, "run_times": ["r²SCAN+rVV10 relaxation, perturbation theory with a field and Allen–Feldman sums in our DFT code (100 atoms): 738 s on 16 vCPUs (AMD EPYC)."]}